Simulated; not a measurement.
{"formula": "Sc2IrPtAl4", "space_group": "Amm2", "property": "Bader charges", "method": {"name": "r²SCAN, with Bader's analysis of the density", "program": "our DFT code", "known_error": "In our tests on over 100 crystals, our DFT code's and VASP's mean charges of an element differed by 0.01 e in the median, and by about 0.3 e at most, in perchlorates, where our DFT code's match a calculation with all the electrons."}, "notes": ["A Bader charge is not an oxidation state: in a salt it's usually smaller, and in an alloy it also counts how the atoms share the space.", "Our own script averages the atoms' charges, and gives any maximum of the density on a bond between two like atoms of a non-metal or metalloid to those atoms.", "Electrons between the atoms, as in an electride, count as an atom's unless the density has a maximum there.", "The values leave out spin–orbit coupling."], "values": {"mean_charges_e": {"Sc": 1.61, "Ir": -4.36, "Pt": -3.97, "Al": 1.28}, "mean_basin_volumes_Å3": {"Sc": 11.5, "Ir": 36.6, "Pt": 35.0, "Al": 10.9}}, "structure": {"cell": {"a": 6.916, "b": 4.138, "c": 9.657}, "sites": [["Sc", "2a", 0, 0, 0], ["Sc", "2b", 0.5, 0, 0.1429], ["Ir", "2a", 0, 0, 0.2812], ["Pt", "2b", 0.5, 0, 0.8606], ["Al", "4c", 0.1966, 0, 0.715], ["Al", "4c", 0.3002, 0, 0.4273]], "relaxed_in": "r²SCAN", "starting_structure": "a calculated one from the Open Quantum Materials Database"}, "ground_state": {"method": "r²SCAN", "program": "our DFT code", "energy_above_hull_meV_per_atom": 40, "magnetic_order": "none"}, "run_times": {"this_property": ["Our DFT code, r²SCAN single point with Bader charges (8 atoms, 600 k-points): 38 s on 4 vCPUs (AMD EPYC)."]}}